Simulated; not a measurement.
{"material": "amorphous La₄₅Al₃₉Hf₁₆ oxide", "nominal_atomic_percent": {"Al": 15.12, "Hf": 6.2, "La": 17.44, "O": 61.24}, "how_its_cells_were_made": "The learned potential PET-MAD-S 1.6 cooled 6 melts of about 98 atoms (starting temperature 3400 to 4100 K) at 75 to 91 K/ps, with its pressure corrected to DFT's, to 45% of their starting temperature, and then to 300 K in a few ps. VASP, in r²SCAN+rVV10 without spin, then relaxed each glass's atoms and volume at 0 K. Springs kept the hot anions from pairing. So fast a quench leaves more disorder than a real glass has, and the composition may really crystallise or unmix.", "cell": "Number 1 of 6. One cell's values scatter about the glass's.", "atoms_in_the_cell": {"Al": 15, "Hf": 6, "La": 17, "O": 60}, "structure": {"method": "A learned potential's quench, last relaxed in r²SCAN+rVV10 by our DFT code.", "cubic_cell_side_angstrom": 11.038, "positions_angstrom": {"Al": [[5.11, 7.31, 7.72], [4.26, 2.42, 8.65], [1.8, 10.87, 2.25], [2.86, 6.78, 5.48], [7.41, 5.12, 4.7], [7.78, 3.31, 1.88], [8.36, 5.04, 7.69], [8.08, 0.72, 6.79], [0.09, 6.1, 9.16], [10.31, 2.77, 1.12], [2.06, 8.36, 7.78], [2.79, 4.46, 10.54], [1.71, 4.09, 5.31], [8.82, 5.6, 0.25], [4.61, 4.68, 6.64]], "Hf": [[10.53, 6.47, 6.21], [7.94, 8.29, 6.02], [8.26, 7.59, 2.87], [6.01, 4.87, 10.13], [6.11, 9.93, 0.84], [2.3, 3.04, 2.62]], "La": [[3.39, 7.88, 0.05], [0.49, 9.44, 4.53], [5.5, 10.38, 8.03], [7.94, 1.79, 9.78], [0.43, 5.93, 2.76], [10.07, 2.55, 5.14], [4.96, 2.0, 1.12], [10.88, 8.8, 0.77], [10.58, 10.31, 7.78], [2.37, 0.9, 6.21], [0.34, 2.93, 8.76], [2.35, 0.29, 10.2], [5.84, 2.18, 5.11], [8.54, 0.16, 2.86], [4.78, 5.33, 2.93], [4.84, 9.39, 4.1], [8.01, 8.28, 9.62]], "O": [[9.38, 1.51, 7.69], [2.39, 9.04, 9.33], [1.54, 2.47, 4.38], [3.8, 0.77, 8.36], [7.28, 6.31, 10.78], [3.86, 7.26, 4.17], [4.12, 5.62, 10.31], [0.02, 10.73, 2.43], [7.09, 10.48, 10.07], [1.23, 3.07, 6.72], [8.75, 6.55, 4.92], [6.68, 1.33, 7.61], [8.22, 6.84, 7.56], [9.17, 6.09, 1.88], [7.67, 9.12, 4.2], [9.92, 6.59, 10.31], [6.02, 10.94, 2.54], [4.75, 0.12, 5.66], [10.86, 0.4, 5.52], [8.05, 9.02, 1.35], [2.58, 10.38, 3.74], [8.95, 3.86, 0.57], [1.26, 5.03, 9.86], [5.52, 2.85, 9.82], [4.59, 10.91, 11.03], [6.76, 6.41, 3.49], [1.16, 7.13, 5.2], [5.95, 8.26, 6.45], [10.21, 5.14, 7.89], [9.45, 2.32, 2.62], [0.6, 3.71, 1.71], [9.99, 9.45, 9.81], [10.24, 8.1, 3.05], [2.36, 4.83, 3.69], [5.45, 8.19, 9.18], [7.38, 3.74, 3.54], [5.12, 8.38, 1.54], [2.44, 1.31, 1.55], [3.44, 7.53, 7.05], [8.19, 4.27, 6.13], [3.32, 4.03, 1.13], [10.42, 1.81, 10.71], [1.46, 7.06, 1.1], [10.0, 8.46, 6.16], [8.05, 10.01, 7.17], [5.4, 5.58, 7.92], [7.74, 4.23, 9.09], [7.37, 1.68, 1.16], [1.99, 9.75, 0.91], [4.35, 2.79, 3.29], [2.97, 5.13, 6.13], [0.04, 4.82, 5.09], [8.01, 1.1, 5.07], [5.65, 4.76, 5.23], [1.69, 9.65, 6.67], [0.67, 7.24, 7.95], [2.85, 2.92, 9.64], [6.28, 4.15, 1.04], [1.11, 0.82, 8.33], [4.4, 3.0, 7.0]]}}, "density": {"method": "The volume that VASP's r²SCAN+rVV10 gave after the learned potential's quench.", "known_error": "It was 4% from the measured density (root mean square) in 45 oxide glasses and dense films.", "g_per_cm3": 5.92}, "thermal_conductivity": {"method": "Calculated by the harmonic theory of Allen and Feldman, in r²SCAN+rVV10 without spin, by our plane-wave PAW DFT code. That relaxed the cell's atoms again at its volume, to 0.003 eV/Å, and found its force constants by perturbation theory, at 500 eV and Γ. They were interpolated to 4×4×4 wavevectors, with the long-ranged forces of the Born charges. A mode's diffusivity sums its couplings to the others by the heat flux, and we gave that sum's delta function a Gaussian's standard deviation of 1.1 meV, which is four spacings of the lower half of the modes. The modes have Bose–Einstein statistics, and the structure is frozen at every temperature. Anharmonicity, the long free paths of sound waves, any electrons' heat and a film's interfaces are left out.", "known_error": "It usually reads low, and it failed its check on films. For about 55 bulk oxide glasses at room temperature, it gave a median 0.8 of the measured value, and 0.65 to 1.1 for eight in ten. About a quarter of those were measured as diffusivities, which we multiplied by our own heat capacities. For 19 oxide and nitride films the median was 0.8 too, but that range was 0.5 to 1.6, and it predicted the changes between one laboratory's films no better than assuming none. In–Zn and In–Ga–Zn oxides read 0.45 to 0.75, and no oxide of Hf or Zr could be checked. Other temperatures are nearly unchecked, and the cold values can be much lower still, as Si₃N₄'s was at 100 K.", "at_300_k_w_per_m_k": 0.821, "along_x_y_and_z_at_300_k_w_per_m_k": [0.849, 0.809, 0.804], "by_temperature_w_per_m_k": {"100 K": 0.4, "150 K": 0.562, "200 K": 0.68, "250 K": 0.762, "300 K": 0.821, "400 K": 0.892, "500 K": 0.932, "600 K": 0.956}}, "dielectric_response": {"method": "Perturbation theory in r²SCAN+rVV10 by our DFT code, on a shifted 2×2×2 mesh, with the ions' part from the harmonic modes at Γ. One soft mode can dominate that part in a cell.", "known_error": "These weren't themselves checked against measurements. In 356 oxide cells both constants were a median 2% above those of a method in VASP, whose static constant erred by about 25% against measured oxides. That one was 1.6 to 1.8 times too high for five of nine films with much La or Zr, and only 0.4 to 0.6 of the four highest measured constants, those of Nb₂O₅, SrTa₂O₆, LaLuO₃ and a bismuth borate.", "electronic_dielectric_constant": 3.79, "static_dielectric_constant": 17.8, "mean_born_charges_e": {"Al": 2.77, "Hf": 4.67, "La": 4.06, "O": -2.31}}, "run_times": ["r²SCAN+rVV10 relaxation, perturbation theory with a field and Allen–Feldman sums in our DFT code (98 atoms): 506 s on 16 vCPUs (AMD EPYC)."]}